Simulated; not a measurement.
{"material": "CaSi on AlP(001)", "family": "semiconductors under one contact", "design": {"semiconductor": "AlP", "face": "(001)", "contact": "CaSi"}, "name": "CaSi on AlP(001)", "semiconductor": "AlP", "semiconductor_face": "(001)", "contact": "CaSi", "contact_structure": "CrB type", "contact_space_group": "Cmcm", "spin": "none, so any magnetic order is left out", "terminating_element": null, "segregated_element": null, "method": "Periodic cells of alternating semiconductor and contact, each with two interfaces and its own orientation of the contact, which takes the strain. The learned potential PET-MAD chose each cell's endings and arrangement. Our DFT code then relaxed all but the semiconductor's middle in r²SCAN (PAW, 480 eV). A barrier joins r²SCAN's Fermi level to the bulk's HSE06 band edges through the electrostatic potential in that middle, with spin–orbit coupling in the valence edge. It and the interface energy are means of the cell's two interfaces. The interface energy is against the bulk semiconductor and the strained contact, whose strain energy is the learned potential's, at the chemical potentials given, which are in the middle of any range that is left free, and against the pure element for any added atoms. That with no reservoir has each cell at the potentials that favour it least, of those that the two crystals allow. A relaxation has settled once its forces are under 0.12 eV/Å and the next step promises under 0.03 eV, or once they are under 0.35 eV/Å and two steps have gained under 0.03 eV.", "check_against_measurements": {"summary": "The calculated electron barriers were compared with 84 published values, for cleanly laid metals and a few silicides on 16 semiconductors, and their difference between two semiconductors under one contact was 0.42 eV off (root mean square), or 0.38 eV without two partly finished cases. Diamond, SiC, GaN and ZnO were then set aside, as their barriers had been 0.6 to 1.2 eV off in separate checks of changing the contact, and on the other eleven it was 0.30 eV off, against 0.58 eV for predicting none, with barriers that were 0.16 eV too low on average, and nearly 0.4 eV on ZnS, ZnTe and CdTe. The difference between two contacts on one III–V crystal was worse than predicting none, and so was that between two nitrides or other such compounds on Si or Ge. On Ge, counting a later comparison, six of the seven contacts that were calculated under 0.35 eV measure 0.49 to 0.60. The ordered alloys, InAs, GaSb, AlSb, AlP, BP, BAs, BeTe, CdSe, the polar faces of CdS, compound contacts on any of these but Si and Ge, hole barriers, interface energies and the effect of changing the face are unchecked.", "properties": {"electron barrier": {"bar": "missed, with an error in a change of 0.42 eV, against a bar of 0.40 and 1.50 for predicting no change, once two partly finished cases are counted", "least_change_taken_as_resolved": "0.45 eV"}}, "failed": {"a barrier's change between two contacts on one III–V crystal": "an error in a change of 0.22 eV, against a bar of 0.40 and 0.17 for predicting no change", "a barrier's change between two nitrides or other such compounds on Si or Ge": "an error in a change of 0.36 eV, against a bar of 0.40 and 0.26 for predicting no change"}}, "notes": ["with one cell, the barrier is that of the arrangement found, and another search could give a different one", "every interface is clean and at 0 K; the search lets the outer 3 to 4 Å of each crystal mix, which for a reactive metal can take up most or all of the contact, as that may be only 11 Å thick", "the search is short and can miss the lowest arrangement, and the barriers have no image lowering or band bending", "the k-mesh is shifted to leave out the zone's centre, so states at a band's very edge aren't sampled; a negative barrier means that the Fermi level lies in the band, and its size is rough", "VASP supplied the band edges' small steps from the k-mesh to the true extrema, and the spin–orbit shift"], "caution": "Some of these results are doubtful; see the notes after them.", "electron_barrier_eV": 0.51, "hole_barrier_eV": 1.75, "hse06_band_gap_eV": 2.26, "interface_energy_J_per_m2": 0.07, "interface_energy_with_no_reservoir_J_per_m2": 0.9, "values_are": "means over the cells", "cells_without_a_result": 0, "barrier_standard_error_eV": 0.73, "barrier_standard_error_is": "from the difference between a cell's two interfaces", "chemical_potentials_against_the_elements_eV": {"Al": -0.75, "P": -0.75, "Ca": -0.61, "Si": -0.61}, "cells": [{"contact_face": "(110)", "contact_strains_percent": [-0.1, -0.8], "area_angstrom2": 89.8, "formula": "Al48Ca32P54Si24", "electron_barrier_eV": 0.51, "hole_barrier_eV": 1.75, "interface_energy_J_per_m2": 0.07, "rough_electron_barriers_at_the_semiconductors_upper_and_lower_faces_from_the_field_in_its_middle_eV": [1.25, -0.22], "k_mesh": [4, 2, 1], "largest_force_eV_per_angstrom": 0.061, "relaxation_settled": true, "thickest_mixed_layer_angstrom": 0.0, "contact_atoms": 56, "contact_atoms_over_3.6_angstrom_from_the_semiconductors": 40, "structure_from_the_learned_potential": {"lattice_angstrom": [[7.738, 0.0, 0.0], [0.0, 11.608, 0.0], [-3.863, -5.546, 38.342]], "species": ["Si", "Si", "Si", "Si", "Si", "Si", "Si", "Si", "Ca", "Ca", "Ca", "Ca", "Ca", "Ca", "Ca", "Ca", "P", "P", "P", "P", "P", "P", "Al", "Al", "Al", "Al", "Al", "Al", "P", "P", "P", "P", "P", "P", "Al", "Al", "Al", "Al", "Al", "Al", "P", "P", "P", "P", "P", "P", "Al", "Al", "Al", "Al", "Al", "Al", "P", "P", "P", "P", "P", "P", "Al", "Al", "Al", "Al", "Al", "Al", "P", "P", "P", "P", "P", "P", "Al", "Al", "Al", "Al", "Al", "Al", "P", "P", "P", "P", "P", "P", "Al", "Al", "Al", "Al", "Al", "Al", "P", "P", "P", "P", "P", "P", "Al", "Al", "Al", "Al", "Al", "Al", "P", "P", "P", "P", "P", "P", "Al", "Al", "Al", "Al", "Al", "Al", "P", "P", "P", "P", "P", "P", "Ca", "Ca", "Ca", "Ca", "Ca", "Ca", "Ca", "Ca", "Si", "Si", "Si", "Si", "Si", "Si", "Si", "Si", "Ca", "Ca", "Ca", "Ca", "Ca", "Ca", "Ca", "Ca", "Si", "Si", "Si", "Si", "Si", "Si", "Si", "Si", "Ca", "Ca", "Ca", "Ca", "Ca", "Ca", "Ca", "Ca"], "cartesian_positions_angstrom": [[3.862, 8.109, -14.595], [7.731, 8.109, -14.595], [7.73, 2.372, -14.436], [3.861, 2.372, -14.436], [1.926, 0.95, -13.957], [5.795, 0.95, -13.957], [1.927, 6.742, -13.919], [5.796, 6.742, -13.919], [5.798, 9.626, -12.858], [1.928, 9.626, -12.858], [1.926, 3.787, -12.432], [5.795, 3.787, -12.432], [3.86, 0.678, -11.797], [7.729, 0.678, -11.797], [7.732, 7.099, -11.726], [3.863, 7.099, -11.726], [0.0, 9.714, -10.588], [3.869, 9.714, -10.589], [3.866, 4.943, -10.112], [-0.003, 4.943, -10.112], [0.001, 2.738, -10.064], [3.87, 2.738, -10.064], [1.934, 9.685, -9.149], [5.804, 9.686, -9.15], [5.801, 5.614, -8.772], [1.931, 5.614, -8.772], [1.936, 2.105, -8.733], [5.805, 2.105, -8.733], [5.806, 7.739, -7.697], [1.936, 7.739, -7.696], [1.935, 11.597, -7.667], [5.806, 11.597, -7.668], [5.806, 3.875, -7.27], [1.936, 3.875, -7.27], [3.871, 0.001, -6.196], [3.871, 3.871, -6.007], [3.871, 7.734, -6.211], [0.001, 0.001, -6.196], [0.001, 3.871, -6.007], [0.0, 7.734, -6.21], [3.869, 1.935, -4.788], [3.869, 5.804, -4.788], [3.869, 9.673, -4.788], [0.0, 1.935, -4.788], [0.0, 5.804, -4.788], [0.0, 9.673, -4.788], [5.804, 9.673, -3.42], [5.804, 1.935, -3.42], [5.804, 5.804, -3.42], [1.935, 9.673, -3.42], [1.935, 1.935, -3.42], [1.935, 5.804, -3.42], [5.804, 11.608, -2.052], [5.804, 3.869, -2.052], [5.804, 7.738, -2.052], [1.935, 11.608, -2.052], [1.935, 3.869, -2.052], [1.935, 7.738, -2.052], [0.0, 7.738, -0.684], [0.0, 0.0, -0.684], [0.0, 3.869, -0.684], [3.869, 7.738, -0.684], [3.869, 0.0, -0.684], [3.869, 3.869, -0.684], [0.0, 9.673, 0.684], [0.0, 1.935, 0.684], [0.0, 5.804, 0.684], [3.869, 9.673, 0.684], [3.869, 1.935, 0.684], [3.869, 5.804, 0.684], [1.935, 5.804, 2.052], [1.935, 9.673, 2.052], [1.935, 1.935, 2.052], [5.804, 5.804, 2.052], [5.804, 9.673, 2.052], [5.804, 1.935, 2.052], [1.935, 7.738, 3.42], [1.935, 11.608, 3.42], [1.935, 3.869, 3.42], [5.804, 7.738, 3.42], [5.804, 11.608, 3.42], [5.804, 3.869, 3.42], [3.869, 3.869, 4.788], [3.869, 7.738, 4.788], [3.869, 0.0, 4.788], [7.738, 3.869, 4.788], [7.738, 7.738, 4.788], [7.738, 0.0, 4.788], [3.869, 5.791, 6.156], [3.869, 9.683, 6.16], [3.869, 1.936, 6.152], [7.738, 5.791, 6.156], [7.738, 9.683, 6.159], [7.738, 1.936, 6.152], [1.934, 1.937, 7.521], [5.804, 1.937, 7.521], [5.803, 5.796, 7.534], [1.934, 5.796, 7.534], [5.803, 9.677, 7.54], [1.934, 9.677, 7.539], [1.935, 7.731, 8.862], [5.804, 7.731, 8.861], [5.802, 3.842, 8.924], [5.802, 0.032, 8.918], [1.933, 0.032, 8.917], [1.933, 3.843, 8.924], [3.87, 7.719, 10.236], [0.001, 7.719, 10.236], [7.737, 3.851, 10.302], [-0.002, 0.03, 10.294], [3.868, 3.851, 10.302], [3.868, 0.03, 10.294], [7.735, 9.638, 11.592], [3.866, 9.638, 11.592], [3.864, 5.833, 11.645], [7.734, 5.833, 11.645], [7.731, 1.93, 11.871], [3.862, 1.93, 11.871], [1.933, 4.251, 12.912], [5.802, 4.251, 12.912], [5.802, 11.109, 12.921], [1.933, 11.109, 12.921], [3.868, 7.803, 13.722], [-0.002, 7.803, 13.722], [3.867, 1.928, 14.63], [7.736, 1.928, 14.63], [-0.001, 4.848, 15.46], [3.868, 4.848, 15.46], [0.001, 10.68, 15.474], [3.87, 10.68, 15.474], [1.935, 9.249, 15.81], [5.804, 9.249, 15.811], [1.933, 3.528, 16.107], [5.803, 3.528, 16.107], [5.804, 0.556, 17.319], [5.803, 6.456, 17.158], [1.934, 0.556, 17.319], [1.933, 6.456, 17.158], [3.868, 9.473, 18.333], [3.868, 3.716, 18.432], [-0.001, 9.473, 18.333], [-0.001, 3.716, 18.432], [3.868, 6.649, 19.61], [3.868, 0.78, 19.661], [-0.001, 6.649, 19.61], [-0.001, 0.78, 19.661], [5.803, 5.277, 20.195], [5.803, 11.008, 20.221], [1.934, 5.277, 20.195], [1.934, 11.008, 20.221], [5.803, 2.348, 21.406], [5.803, 8.187, 21.449], [1.934, 2.348, 21.406], [1.934, 8.187, 21.449], [3.868, 11.229, 22.632], [3.868, 5.471, 22.541], [-0.001, 11.229, 22.632], [-0.001, 5.471, 22.541]]}, "structure_relaxed_in_r2scan": {"lattice_angstrom": [[7.738, 0.0, 0.0], [0.0, 11.608, 0.0], [-3.864, -5.553, 38.363]], "species": ["Si", "Si", "Si", "Si", "Si", "Si", "Si", "Si", "Ca", "Ca", "Ca", "Ca", "Ca", "Ca", "Ca", "Ca", "P", "P", "P", "P", "P", "P", "Al", "Al", "Al", "Al", "Al", "Al", "P", "P", "P", "P", "P", "P", "Al", "Al", "Al", "Al", "Al", "Al", "P", "P", "P", "P", "P", "P", "Al", "Al", "Al", "Al", "Al", "Al", "P", "P", "P", "P", "P", "P", "Al", "Al", "Al", "Al", "Al", "Al", "P", "P", "P", "P", "P", "P", "Al", "Al", "Al", "Al", "Al", "Al", "P", "P", "P", "P", "P", "P", "Al", "Al", "Al", "Al", "Al", "Al", "P", "P", "P", "P", "P", "P", "Al", "Al", "Al", "Al", "Al", "Al", "P", "P", "P", "P", "P", "P", "Al", "Al", "Al", "Al", "Al", "Al", "P", "P", "P", "P", "P", "P", "Ca", "Ca", "Ca", "Ca", "Ca", "Ca", "Ca", "Ca", "Si", "Si", "Si", "Si", "Si", "Si", "Si", "Si", "Ca", "Ca", "Ca", "Ca", "Ca", "Ca", "Ca", "Ca", "Si", "Si", "Si", "Si", "Si", "Si", "Si", "Si", "Ca", "Ca", "Ca", "Ca", "Ca", "Ca", "Ca", "Ca"], "cartesian_positions_angstrom": [[3.862, 8.09, -14.613], [7.732, 8.09, -14.613], [7.731, 2.363, -14.429], [3.862, 2.363, -14.429], [1.927, 0.899, -13.996], [5.797, 0.899, -13.996], [1.928, 6.71, -13.959], [5.797, 6.71, -13.959], [5.798, 9.642, -12.91], [1.928, 9.642, -12.91], [1.928, 3.8, -12.485], [5.797, 3.8, -12.485], [3.862, 0.672, -11.813], [7.731, 0.672, -11.813], [7.731, 7.09, -11.758], [3.862, 7.09, -11.758], [-0.002, 9.696, -10.545], [3.867, 9.696, -10.545], [3.868, 4.959, -10.095], [-0.001, 4.959, -10.095], [-0.0, 2.731, -10.064], [3.869, 2.731, -10.063], [1.933, 9.677, -9.143], [5.802, 9.677, -9.143], [5.803, 5.648, -8.802], [1.934, 5.648, -8.802], [1.934, 2.089, -8.758], [5.804, 2.089, -8.758], [5.804, 7.748, -7.664], [1.934, 7.748, -7.664], [1.934, 11.592, -7.65], [5.804, 11.592, -7.65], [5.805, 3.882, -7.297], [1.935, 3.882, -7.297], [3.869, 0.003, -6.207], [3.87, 3.871, -6.034], [3.869, 7.734, -6.214], [0.0, 0.003, -6.207], [0.001, 3.871, -6.034], [-0.0, 7.734, -6.214], [3.869, 1.935, -4.788], [3.869, 5.804, -4.788], [3.869, 9.673, -4.788], [0.0, 1.935, -4.788], [0.0, 5.804, -4.788], [0.0, 9.673, -4.788], [5.804, 9.673, -3.42], [5.804, 1.935, -3.42], [5.804, 5.804, -3.42], [1.935, 9.673, -3.42], [1.935, 1.935, -3.42], [1.935, 5.804, -3.42], [5.804, 11.608, -2.052], [5.804, 3.869, -2.052], [5.804, 7.738, -2.052], [1.935, 11.608, -2.052], [1.935, 3.869, -2.052], [1.935, 7.738, -2.052], [0.0, 7.738, -0.684], [0.0, 0.0, -0.684], [0.0, 3.869, -0.684], [3.869, 7.738, -0.684], [3.869, 0.0, -0.684], [3.869, 3.869, -0.684], [0.0, 9.673, 0.684], [0.0, 1.935, 0.684], [0.0, 5.804, 0.684], [3.869, 9.673, 0.684], [3.869, 1.935, 0.684], [3.869, 5.804, 0.684], [1.935, 5.804, 2.052], [1.935, 9.673, 2.052], [1.935, 1.935, 2.052], [5.804, 5.804, 2.052], [5.804, 9.673, 2.052], [5.804, 1.935, 2.052], [1.935, 7.738, 3.42], [1.935, 11.608, 3.42], [1.935, 3.869, 3.42], [5.804, 7.738, 3.42], [5.804, 11.608, 3.42], [5.804, 3.869, 3.42], [3.869, 3.869, 4.788], [3.869, 7.738, 4.788], [3.869, 0.0, 4.788], [7.738, 3.869, 4.788], [7.738, 7.738, 4.788], [7.738, 0.0, 4.788], [3.869, 5.794, 6.148], [3.869, 9.682, 6.152], [3.868, 1.936, 6.144], [7.738, 5.794, 6.148], [7.738, 9.682, 6.152], [7.738, 1.936, 6.144], [1.934, 1.937, 7.527], [5.803, 1.937, 7.527], [5.803, 5.797, 7.538], [1.934, 5.797, 7.538], [5.803, 9.677, 7.545], [1.934, 9.677, 7.545], [1.934, 7.732, 8.864], [5.803, 7.732, 8.864], [5.802, 3.847, 8.911], [5.802, 0.029, 8.909], [1.933, 0.029, 8.909], [1.933, 3.847, 8.911], [3.868, 7.717, 10.241], [-0.001, 7.717, 10.241], [7.737, 3.859, 10.296], [-0.002, 0.027, 10.293], [3.867, 3.859, 10.296], [3.868, 0.027, 10.293], [7.736, 9.642, 11.598], [3.867, 9.642, 11.598], [3.867, 5.826, 11.646], [7.736, 5.826, 11.646], [7.736, 1.937, 11.848], [3.867, 1.937, 11.848], [1.932, 4.255, 12.891], [5.802, 4.255, 12.891], [5.802, 11.102, 12.901], [1.933, 11.102, 12.901], [3.868, 7.789, 13.71], [-0.001, 7.789, 13.71], [3.867, 1.926, 14.606], [7.736, 1.926, 14.606], [-0.002, 4.84, 15.45], [3.868, 4.84, 15.45], [-0.001, 10.691, 15.474], [3.868, 10.691, 15.474], [1.933, 9.273, 15.827], [5.802, 9.273, 15.827], [1.933, 3.529, 16.137], [5.802, 3.529, 16.137], [5.802, 0.57, 17.321], [5.802, 6.468, 17.146], [1.933, 0.57, 17.321], [1.933, 6.468, 17.146], [3.868, 9.463, 18.342], [3.867, 3.696, 18.453], [-0.002, 9.463, 18.342], [-0.002, 3.696, 18.453], [3.868, 6.649, 19.591], [3.868, 0.772, 19.674], [-0.002, 6.649, 19.591], [-0.001, 0.772, 19.674], [5.802, 5.289, 20.2], [5.802, 11.01, 20.24], [1.933, 5.289, 20.2], [1.933, 11.01, 20.24], [5.802, 2.36, 21.411], [5.802, 8.19, 21.46], [1.933, 2.36, 21.411], [1.933, 8.19, 21.46], [3.868, 11.188, 22.671], [3.867, 5.435, 22.564], [-0.002, 11.188, 22.671], [-0.002, 5.435, 22.564]]}}], "notes_on_the_results": {"notes": ["in cell 1 the two interfaces together are rich in the semiconductor's anions, as the search could choose among a face's endings and add atoms; a real contact with fewer to draw on could have another barrier", "at electron barriers under 0.04 eV the Fermi level is inside r²SCAN's own conduction band, whose electrons may hold the barrier up", "the search could add or remove atoms at the chemical potentials given, as if from a reservoir, and the interface energy includes what that gained; had the two crystals been their only source, with pure elements left over, the same cells would give 0.90 J/m², or less if those elements reacted in turn"]}, "run_times": ["structure search with the learned potential PET-MAD, 2 runs (109 to 158 atoms): 556 to 695 s each on 16 vCPUs (AMD EPYC).", "r²SCAN relaxation in our DFT code (158 atoms): 190 s on 16 vCPUs (AMD EPYC).", "r²SCAN single point in our DFT code (158 atoms): 300 s on 16 vCPUs (AMD EPYC)."]}